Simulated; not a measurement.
{"defect": "a vacancy of O", "place": "6.4 Å from the electrode's outer plane at interface 2, in the amorphous SiO₂", "stack": "amorphous SiO₂ between Ru(0001) electrodes with 1.1 more O per nm²", "series": ["A vacancy of O, in a stack of amorphous SiO₂ between Ru(0001) electrodes with 1.1 more O per nm², by its depth"], "model": "The clean cell has 185 atoms and an area of 95 Å², with sides of 9.8 and 9.8 Å. It repeats the electrode and the oxide with no vacuum, so it's a shorted capacitor with two interfaces, whose outer planes of metal are 21.1 Å apart. The electrode is 5 atomic planes of hcp Ru(0001). It has r²SCAN's lattice. The oxide has 1 O atom beyond its formula for each interface. The learned potential PET-MAD melted the oxide and cooled it over 19 ps to its bulk's density, with springs that kept the electrode whole, the silica fully bonded and the layers from mixing. r²SCAN took the lowest of 2 such stacks, tried 14 local disturbances on it (none of the last round lowered it by over 0.06 eV), and relaxed its atoms and period. A later switch of two bonds lowered it by 0.7 eV, and is included. It is one model, and a real interface has many structures. A barrier comes from a straight line through the oxide's inner potentials, extended towards the metal, though in a glass they can bend. ", "method": "Plane-wave PAW DFT, with waves that fade out about a cutoff of 510 eV and end at 561, a shifted 2×2×1 k-mesh and 0.2 eV of Gaussian smearing, extrapolated to none. The meta-GGA r²SCAN and the screened hybrid HSE06 each relaxed all the atoms, and the meta-GGA LAK is a single point on r²SCAN's structures. Each functional's last run had a search for lower electronic states, and a free spin unless a note says otherwise. A hybrid gives the oxide the widest gap of these, and is the least suited to the metal. The learned potential PET-MAD relaxed 15 starts at this site. r²SCAN relaxed 3 of the resulting forms and the unrelaxed site, and then the lowest with its ions moved as for a higher and a lower charge. HSE06 began from r²SCAN's lowest, from any near rival of another charge, from the unrelaxed site, and with those moves if a level lay near the Fermi level. Before r²SCAN's lowest form was chosen, another learned potential relaxed 64 distortions of the best so far, which gave no new form to try. The lattice is the clean stack's. Every formation energy includes r²SCAN's step to a 4×4×1 mesh, which is −0.00 eV. The oxide's band edges are its bulk's in the same functional, lined up by the potential at its inner atoms. A glass's lie in the tails of its bands. The cell is neutral, so any charge on the defect comes from the electrodes, whose Fermi level sets it. Every value is for this cell's 10.5 × 10¹³ defects per cm², with no correction to a lone defect. Inside the oxide that density favours smaller charges, lowers a positive defect's levels and raises a negative one's. No value has vibrations or temperature.", "known_errors": "Against 10 measured barriers for electrons, in stacks with stoichiometric interfaces, HSE06 was 1.34 eV off on average (42% of their size), mostly too low. That failed our check, as it did no better between like cases than predicting no change. Against 8 measured barriers for electrons, in stacks with oxidised interfaces, HSE06 was 0.80 eV off on average (25% of their size), mostly too low. That failed our check, as it did no better between like cases than predicting no change. A defect's shift of the barrier had the measured sign in 9 of 9 cases in HSE06, as a median over sites, though 7 of those medians were under 0.1 eV. No formation energy or size of a shift was checked. Where this model's barriers differ from a real gate's, a defect inside the oxide can take another charge there, and its energy differs by about its charge times that. In r²SCAN, doubling the cell's area (at one k-point) lowered the formation energies of charged defects inside the oxide by 0.07 to 0.21 eV in HfO₂ (four cases, averaging 3.5% of their mean size) and by 0.4 to 0.5 eV in SiO₂ (three, 23%). It moved two in amorphous Al₂O₃ by −0.1 and +0.7 eV, the second of which had rebuilt the small cell's glass, and two at an interface by up to 0.06 eV. A harder search, from other random starts, agreed within 0.02 eV in 22 of 23 sampled cases, and lowered one O vacancy in a glass by 1.4 eV (23%). Both used only PET-MAD. Further starts from another learned potential lowered 5 of 50 cases by over 0.1 eV, by a median of 0.4 eV (19%) and up to 4.8, and the method says whether this case had those. No search annealed, so a lower form can still be missed, above all in a glass.", "notes": ["With a free spin HSE06 makes a false magnet of this electrode (0.32 μB on its average atom), so its values here have no spin."], "conventions": "A formation energy exchanges atoms with O₂ molecules. Edges and peaks count from the Fermi level, and the near atoms' places from the defect, with z rising through the oxide from interface 1 to 2. The barrier runs from the Fermi level to the oxide's conduction edge, and HSE06's is for its own relaxed stack. The bands' shift fades towards a far electrode because the two are shorted. A peak is one in the density of Kohn–Sham states on the oxide's atoms near the defect, between −5 and +2.8 eV, and isn't a charge transition level. An orbital of both spins that lay wholly on those atoms would count as two states. The defect's charge state counts from the clean site, and is inferred from the count of electrons, the spin and the electrode's gain of Bader electrons, where those agree. Other charge states are given if they were found within 0.7 eV in r²SCAN, or 0.35 in HSE06. The electrode's gain is a tenth to four fifths of the charge, since the oxide's polarisation offsets part of it, and its outer layer can take part. The energy of moving this site's O atom elsewhere is the vacancy's formation energy plus that of the O in its new place, in a separate cell with r²SCAN's structure, so the two don't interact. A negative scavenging energy means that the electrode's interior would take it. An O that is added at the interface often takes another's site and pushes that one along it or into the oxide, so its energy depends on this model's structure.", "the_site_in_the_clean_stack_in_r²SCAN": [{"atom": "O175", "bonds_angstrom": ["Si 1.63", "Si 1.65"], "bader_charge": -1.67}], "formation_energy_eV": {"HSE06": 5.55, "LAK": 5.64, "r²SCAN": 5.71}, "inferred_charge_state": {"HSE06": "0", "LAK": "0", "r²SCAN": "0"}, "scavenging_energies_eV": {"between the electrode's inner atoms": {"HSE06": 6.71, "LAK": 6.51, "r²SCAN": 6.66}}, "moving_its_O_to_the_nearer_interface_eV": {"HSE06": 2.68, "LAK": 2.77, "r²SCAN": 2.69}, "electron_barrier_of_the_clean_interface_eV": {"HSE06": 3.24, "LAK": 2.71, "r²SCAN": 2.99}, "agreement_of_the_functionals": {"formation_energy": "the same sign in all, with a spread of 0.16 eV, or 3% of its mean size"}, "relaxed_structure": {"HSE06": {"bonds_angstrom": {"Si81": {"O107": 1.61, "O185": 1.62, "O137": 1.64, "Si96": 2.35}, "Si96": {"O150": 1.62, "O105": 1.63, "O136": 1.63, "Si81": 2.35}}, "distances_across_the_vacancy_angstrom": {"Si81–Si96": {"now": 2.35, "clean": 2.78}}, "new_bonds_between_host_atoms_angstrom": {"Si81–Si96": 2.35}, "largest_move_of_a_host_atom_angstrom": {"within 5 Å": 0.37, "beyond": 0.2}, "near_atoms_angstrom": {"Si81": [-0.47, 1.01, 0.9], "Si96": [-1.0, -1.11, 0.05], "O150": [-0.76, -1.61, -1.47], "O137": [-1.37, 2.08, 0.05], "O185": [-1.1, 0.38, 2.25], "O107": [0.69, 2.0, 1.42], "O105": [-2.57, -0.71, 0.15], "O136": [-0.75, -2.32, 1.11], "O100": [2.42, -1.16, -0.5], "Si182": [3.3, 0.2, -0.32], "O180": [3.0, 1.35, 0.8], "Si112": [-0.12, -1.64, -2.96], "Si80": [2.09, 2.68, 1.01], "O135": [1.47, -1.58, -2.83], "Si77": [2.33, -2.3, -1.67], "Si158": [-3.73, 0.35, 0.45], "O156": [3.22, 1.01, -1.7]}}, "r²SCAN": {"bonds_angstrom": {"Si81": {"O107": 1.62, "O185": 1.62, "O137": 1.64, "Si96": 2.35}, "Si96": {"O150": 1.62, "O105": 1.63, "O136": 1.64, "Si81": 2.35}}, "distances_across_the_vacancy_angstrom": {"Si81–Si96": {"now": 2.35, "clean": 2.78}}, "new_bonds_between_host_atoms_angstrom": {"Si81–Si96": 2.35}, "largest_move_of_a_host_atom_angstrom": {"within 5 Å": 0.36, "beyond": 0.22}}}, "electrons": {"HSE06": {"oxide_edges_nearest_the_defect_in_the_clean_stack_eV": {"valence": -4.21, "conduction": 3.26}, "those_edges_as_the_layer_of_defects_shifts_them_eV": {"valence": -4.23, "conduction": 3.24}, "peaks_that_it_adds_in_that_gap": [{"eV": -3.14, "state": "filled", "states_on_the_near_atoms": 1.8, "mostly_on": ["Si81", "Si96", "O185"]}], "bader_electrons_gained_by_the_electrode": 0.0, "bader_charges": {"Si81": 2.47, "Si96": 2.58}, "their_changes_from_the_clean_stack": {"Si81": -0.87, "Si96": -0.76}, "shift_of_the_oxide's_bands_eV_by_distance_from_that_interface": {"4 Å": 0.0, "9 Å": -0.05, "11 Å": -0.04, "14 Å": -0.03, "16 Å": -0.02}}, "LAK": {"oxide_edges_nearest_the_defect_in_the_clean_stack_eV": {"valence": -3.49, "conduction": 2.73}, "those_edges_as_the_layer_of_defects_shifts_them_eV": {"valence": -3.51, "conduction": 2.71}, "peaks_that_it_adds_in_that_gap": [{"eV": -2.71, "state": "filled", "states_on_the_near_atoms": 1.8, "mostly_on": ["Si81", "Si96", "O185", "O105"]}], "bader_electrons_gained_by_the_electrode": 0.0, "bader_charges": {"Si81": 2.49, "Si96": 2.61}, "their_changes_from_the_clean_stack": {"Si81": -0.9, "Si96": -0.78}, "spin_on_the_near_atoms_muB": 0.0, "shift_of_the_oxide's_bands_eV_by_distance_from_that_interface": {"4 Å": 0.0, "9 Å": -0.05, "11 Å": -0.04, "14 Å": -0.03, "16 Å": -0.02}}, "r²SCAN": {"oxide_edges_nearest_the_defect_in_the_clean_stack_eV": {"valence": -3.36, "conduction": 3.01}, "those_edges_as_the_layer_of_defects_shifts_them_eV": {"valence": -3.37, "conduction": 2.99}, "peaks_that_it_adds_in_that_gap": [{"eV": -2.54, "state": "filled", "states_on_the_near_atoms": 1.8, "mostly_on": ["Si81", "Si96", "O185"]}], "bader_electrons_gained_by_the_electrode": 0.0, "bader_charges": {"Si81": 2.47, "Si96": 2.59}, "their_changes_from_the_clean_stack": {"Si81": -0.89, "Si96": -0.78}, "spin_on_the_near_atoms_muB": 0.0, "shift_of_the_oxide's_bands_eV_by_distance_from_that_interface": {"4 Å": 0.0, "9 Å": -0.05, "11 Å": -0.04, "14 Å": -0.03, "16 Å": -0.02}}}, "run_times": ["search of the defect's forms with the learned potential PET-MAD, 3 runs (184 to 186 atoms): 220 to 254 s each on 16 vCPUs (AMD EPYC, Intel Xeon).", "relaxation with r²SCAN, 23 runs (184 to 186 atoms): 111 to 1,087 s each on 16 vCPUs (AMD EPYC, Intel Xeon).", "single point with r²SCAN, 8 runs (184 to 186 atoms): 195 to 1,502 s each on 16 vCPUs (AMD EPYC, Intel Xeon).", "relaxations with a learned potential, and not DFT, 3 runs (184 to 186 atoms): 6 to 11 s each on one shared H100.", "single point with HSE06, 4 runs (184 to 186 atoms): 43 to 1,002 s each on one H200.", "single point with HSE06, 2 runs (185 to 186 atoms): 47 to 51 s each on one H100.", "relaxation with HSE06 (185 atoms): 31 s on one H100.", "relaxation with HSE06, 2 runs (184 atoms): 18 to 24 s each on one H200.", "single point with LAK, 4 runs (184 to 186 atoms): 747 to 2,244 s each on 16 vCPUs (AMD EPYC, Intel Xeon).", "survey of an interstitial's places with the learned potential PET-MAD, 2 runs (186 atoms): 44 to 58 s each on 16 vCPUs (Intel Xeon).", "single point with PBEsol, 3 runs (185 to 186 atoms): 274 to 635 s each on 16 vCPUs (AMD EPYC)."]}